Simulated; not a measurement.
{"material": "amorphous Si₁₂Te₈₈", "nominal_atomic_percent": {"Si": 12.0, "Te": 88.0}, "how_its_cells_were_made": "A learned potential (a NEP) cooled 6 melts of about 100 atoms (starting temperature 1200 K) at 0.7 K/ps, under 0.3 GPa, and another, PET-MAD, annealed them. VASP, in r²SCAN+rVV10 without spin, then relaxed each glass's atoms and volume at 0 K. The melts were cooled under a load, which was chosen to bring six trial glasses near their measured densities. So fast a quench leaves more disorder than a real glass has, and the composition may really crystallise or unmix.", "cells": 6, "density": {"method": "The volume that VASP's r²SCAN+rVV10 gave after the learned potential's quench.", "known_error": "It was about 4% under the measured density in 32 chalcogenide glasses and films.", "g_per_cm3": 5.26}, "thermal_conductivity": {"method": "Calculated by the harmonic theory of Allen and Feldman, in r²SCAN+rVV10 without spin, by our plane-wave PAW DFT code. That relaxed each cell's atoms again at its volume, to 0.003 eV/Å, and found its force constants by perturbation theory, at 300 eV and Γ. They were interpolated to 4×4×4 wavevectors. The long-ranged forces of the Born charges are left out in every cell, and the levels there are smeared by 0.05 eV. A mode's diffusivity sums its couplings to the others by the heat flux, and we gave that sum's delta function a Gaussian's standard deviation of 0.27 meV, which is four spacings of the lower half of the modes. The modes have Bose–Einstein statistics, and the structure is frozen at every temperature. Anharmonicity, the long free paths of sound waves, any electrons' heat and a film's interfaces are left out.", "known_error": "It usually reads low, and it failed its check on changes. For about 35 chalcogenide glasses and films at room temperature, it gave a median of about 0.75 of the measured value, and 0.6 to 1.15 for eight in ten. Most bulk selenides read about 0.7, as did Ge₂Sb₂Te₅, the best-measured film, while one laboratory's films and two Te-rich glasses mostly read high. It followed the changes among bulk Ge–Ga–Se glasses, but among like tellurides it did worse than assuming none. Other temperatures are unchecked, and many such glasses soften or crystallise below 600 K.", "numerical_tests": "In tests on about ten chalcogenide cells, another k-point moved the value at 300 K by up to 4%, and the recommended 500 eV by about 1% at most. Leaving out the Born charges' forces lowered it by 2 to 6%. VASP's force constants, with our own sum, gave 7% more in one cell. Twice the atoms moved GeSe₂'s by −1 ± 3%.", "cautions": ["Some of these results are doubtful; see the notes after them."], "at_300_k_w_per_m_k": 0.12, "its_standard_error_over_the_cells": 0.003, "by_cell_at_300_k_w_per_m_k": {"1": 0.122, "2": 0.124, "3": 0.119, "4": 0.112, "5": 0.115, "6": 0.13}, "thermal_diffusivity_at_300_k_mm2_per_s": 0.11, "by_temperature_w_per_m_k": {"100 K": 0.114, "150 K": 0.118, "200 K": 0.119, "250 K": 0.12, "300 K": 0.12, "400 K": 0.121, "500 K": 0.121, "600 K": 0.121}, "notes_on_the_results": {"cautions": ["In cell 2, some interpolated modes away from Γ are imaginary, and are left out.", "Cell 1: Its response to a field was very uneven, or off by over 10% by the program's estimate, so it was run again without the field.", "Cell 5: Its response to a field was very uneven, or off by over 10% by the program's estimate, so it was run again without the field."]}}, "minimum_thermal_conductivity": {"method": "Cahill and Pohl's formula, for comparison, with the speeds of sound from Voigt's averages of VASP's r²SCAN+rVV10 elastic constants. For those a learned potential proposed how the ions follow a strain.", "known_error": "It reads high. For about 35 chalcogenides, the value at 300 K was a median 1.3 times the measured one, and 1.1 to 2.1 for eight in ten. Such cells' Young's moduli average about 14% under the measured ones, so the speeds are probably a little low.", "longitudinal_and_transverse_speeds_km_per_s": [2.11, 1.15], "at_300_k_w_per_m_k": 0.22, "at_high_temperature_w_per_m_k": 0.22}, "thermodynamics": {"method": "Our harmonic sums over the same r²SCAN+rVV10 modes of our DFT code, at constant volume.", "known_error": "They weren't checked against measurements. They leave out anharmonicity, expansion, the glass transition and the configurational entropy.", "heat_capacity_j_per_g_k": {"100 K": 0.17, "150 K": 0.189, "200 K": 0.199, "250 K": 0.204, "300 K": 0.207, "400 K": 0.211, "500 K": 0.212, "600 K": 0.213}, "vibrational_entropy_at_300_k_j_per_k_and_mole_of_atoms": 48.5, "zero_point_energy_mev_per_atom": 21.1}, "vibrations": {"method": "Our sums over the same harmonic r²SCAN+rVV10 modes and Allen–Feldman diffusivities of our DFT code, with the cells pooled. A participation ratio is 1 where all atoms share a mode's energy equally.", "known_error": "They weren't checked against measurements. In four cells of various glasses, VASP's wavenumbers agreed within about 5 cm⁻¹ (root mean square). So small a cell describes the lowest band poorly, and overstates a localised mode's participation ratio.", "columns": ["per cent of the modes", "their mean diffusivity in mm²/s", "per cent of the conductivity at 300 K", "their mean participation ratio at Γ"], "by_wavenumber_per_cm": {"0 to 50": [25.6, 0.248, 59.7, 0.44], "50 to 100": [34.9, 0.107, 34.8, 0.38], "100 to 150": [16.5, 0.026, 3.9, 0.15], "150 to 200": [10.9, 0.013, 1.2, 0.09], "200 to 250": [0.3, 0.0, 0.0, 0.03], "250 to 300": [0.6, 0.001, 0.0, 0.02], "300 to 350": [6.2, 0.006, 0.3, 0.03], "350 to 400": [4.6, 0.004, 0.1, 0.03], "400 to 450": [0.2, 0.0, 0.0, 0.02], "450 to 500": [0.1, 0.0, 0.0, 0.02]}}, "run_times": ["r²SCAN+rVV10 relaxation, perturbation theory with a field and Allen–Feldman sums in our DFT code, 2 runs (100 atoms): 2,830 to 3,283 s each on 16 vCPUs (AMD EPYC).", "r²SCAN+rVV10 relaxation, perturbation theory and Allen–Feldman sums in our DFT code, 6 runs (100 atoms): 2,947 to 3,694 s each on 16 vCPUs (AMD EPYC)."]}